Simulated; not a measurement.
{"formula": "CaO", "space_group": "Fm-3m", "property": "the band gap as a Kohn–Sham gap plus an explicit derivative discontinuity", "method": {"name": "the GLLB-SC potential, starting from the crystal as relaxed in r²SCAN", "program": "GPAW 26.7.0", "run_in": "GLLB-SC", "in_general": "Kuisma and colleagues' potential (2010) models exact exchange, and jumps when an electron is added. It runs self-consistently on the ground state's structure, in any antiferromagnetic order, without spin–orbit coupling. Against measured gaps (Tran and Blaha's list, 2017), at measured cells, ours err by 0.35 eV without bias for 29 common s–p semiconductors. They average 0.8 eV too high for 19 wide-gap insulators, and 0.9 too low for four copper(I) compounds. GPAW gives the levels and the discontinuity, and our own scripts find the band edges. Any check in JDFTx uses pseudopotentials from an atomic solver of our own, since it can't read GPAW's files."}, "values": {"band_gap_in_GLLB-SC_in_eV": 7.31, "excess_of_the_least_direct_gap_over_the_band_gap_in_GLLB-SC_in_eV": 0.31}, "structure": {"cell": {"a": 4.795}, "sites": [["Ca", "4a", 0, 0, 0], ["O", "4b", 0.5, 0.5, 0.5]], "relaxed_in": "r²SCAN", "starting_structure": "a measured one from the Crystallography Open Database"}, "notes_on_the_results": {"notes": ["Band gap in GLLB-SC, by GPAW, on the structure that r²SCAN gave: 7.31 eV, indirect, from Γ to X. The least direct gap is 7.62 eV, at X.", "The Kohn–Sham levels lie 5.38 eV apart, and the derivative discontinuity raises the empty ones by 1.92 eV.", "Band gap in r²SCAN itself, by our DFT code in the ground state: 4.20 eV, indirect, from Γ to X."]}, "run_times": {"this_calculation": ["GPAW, GLLB-SC ground state and band-edge search (2 atoms, 7×7×7 k-mesh): 11 s on 16 vCPUs (AMD EPYC)."]}}